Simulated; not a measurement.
{"formula": "PrPdSn", "space_group": "P-62m", "property": "plasma frequency and Fermi velocity", "method": {"name": "r²SCAN", "program": "Our DFT code and BoltzTraP2 26.3.1", "known_error": "In our tests on 28 metals, its plasma frequencies missed the measured ones by 13% in the median and were mostly too high, most of all in the magnets Fe and FeSn, at 1.7 and 2.6 times the measured."}, "notes": ["BoltzTraP2 interpolated the bands from 228 irreducible k-points. The sums over the Fermi surface are at 300 K, without spin–orbit coupling. The plasma frequency is Drude's, unscreened. All electrons are taken to have one mean free path λ, which isn't calculated. Correlations that make electrons heavier are left out.", "The remaining notes are on the crystal's structure and ground state.", "Pr is calculated as trivalent, with its 4f electrons held in the core, so their moment and levels are left out. Its PAW file is pslibrary's, regenerated with an added f projector that was set by agreement with VASP.", "The ground state's values with spin–orbit coupling are our DFT code's without it, plus the changes that VASP finds in r²SCAN, since our DFT code can't add it with our PAW files that hold 4f electrons in the core."], "values": {"plasma_frequency_eV": 2.42, "rms_fermi_velocity_1e5_m_per_s": 4.03, "resistivity_times_mean_free_path_1e-16_ohm_m2": 34.8, "lowest_plasma_frequency_eV": 2.06, "highest_plasma_frequency_eV": 3.01, "resistivity_times_mean_free_path_along_best_axis_1e-16_ohm_m2": 22.4, "resistivity_times_mean_free_path_along_worst_axis_1e-16_ohm_m2": 48.3}, "structure": {"cell": {"a": 7.653, "c": 4.16}, "sites": [["Pr", "3f", 0.4125, 0, 0], ["Pd", "1a", 0, 0, 0], ["Pd", "2d", "1/3", "2/3", 0.5], ["Sn", "3g", 0.7507, 0, 0.5]], "relaxed_in": "r²SCAN", "starting_structure": "a calculated one from the Materials Project"}, "ground_state": {"method": "r²SCAN", "program": "our DFT code", "energy_above_hull_meV_per_atom": 0, "magnetic_order_without_4f_moments": "none"}, "notes_on_the_results": {"notes": ["The plasma frequency is 2.06 eV in the ab plane and 3.01 along c, with a root mean square of 2.42. On their own k-mesh, these sums have 0.32 states per eV and atom at the Fermi level.", "The resistivity times λ is 48.3 × 10⁻¹⁶ Ω m² in the ab plane and 22.4 along c, with a harmonic mean of 34.8."]}, "run_times": {"this_property": ["Our DFT code, r²SCAN single point with band energies (9 atoms, 250 k-points, bands at 42 k-points): 24 s on 4 vCPUs (AMD EPYC).", "Our DFT code, r²SCAN single point with band energies, 4 runs (9 atoms, 250 k-points): from 15 s (bands at 228 k-points) to 25 s (bands at 320 k-points) on 16 vCPUs (AMD EPYC), summing to 82 s.", "BoltzTraP2, band interpolation and Boltzmann transport, 3 runs (9 atoms): from 5 s (5 bands, 42 irreducible k-points) to 5 s (7 bands, 228 irreducible k-points) on 4 vCPUs (AMD EPYC), summing to 15 s.", "Together these used 24 vCPU-minutes."]}}